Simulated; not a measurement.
{"formula": "ZrCoAl3", "space_group": "Pnma", "property": "magnetic ground state among collinear orders", "method": {"name": "r²SCAN", "program": "dft", "known_error": "On metals of V to Ni other than oxides and halides in our tests, it told rightly whether a magnet has a net moment or is an antiferromagnet in 82 of 96, made strong magnets' net moments 14% too large on average, and gave moments to 13 of 22 that have no magnetic order. Its competing phases and elements may have used any of our builds. Put on one zero, their energies agreed within 0.13 meV per atom in nine of ten, but about one magnetic run in fifty ended in another state."}, "notes": ["r²SCAN puts the magnetic metals Cr, Fe and Co too low in energy beside many of their compounds, so one that has been made can seem unstable, most of all where that element is among its competing phases."], "values": {"magnetic_order": "none", "kind_of_order_is_decided_in_this_method": true, "net_moment_μB_per_formula_unit": 0.0}, "structure": {"cell": {"a": 7.949, "b": 3.912, "c": 10.195}, "sites": [["Zr", "4c", 0.1921, 0.25, 0.0153], ["Co", "4c", 0.1064, 0.25, 0.3522], ["Al", "4c", 0.0536, 0.25, 0.581], ["Al", "4c", 0.3538, 0.25, 0.72], ["Al", "4c", 0.3888, 0.25, 0.2961]], "relaxed_in": "r²SCAN", "starting_structure": "a calculated one from the Alexandria database"}, "ground_state": {"method": "r²SCAN", "program": "dft", "energy_above_hull_meV_per_atom": 96}, "notes_on_the_results": {"notes": ["No lower state came from starting with parallel or opposed spins."]}}